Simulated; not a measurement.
{"formula": "Ti6Pd5Pt", "space_group": "Immm", "property": "Bader charges", "method": {"name": "r²SCAN, with Bader's analysis of the density", "program": "our DFT code", "known_error": "In our tests on over 100 crystals, our DFT code's and VASP's mean charges of an element differed by 0.01 e in the median, and by about 0.3 e at most, in perchlorates, where our DFT code's match a calculation with all the electrons."}, "notes": ["Sites are numbered by element in the order of the structure's list, and are given only where an element's atoms differ by 0.05 e or more.", "A Bader charge is not an oxidation state: in a salt it's usually smaller, and in an alloy it also counts how the atoms share the space.", "Our own script averages the atoms' charges, and gives any maximum of the density on a bond between two like atoms of a non-metal or metalloid to those atoms.", "Electrons between the atoms, as in an electride, count as an atom's unless the density has a maximum there.", "The values leave out spin–orbit coupling.", "The remaining notes are on the crystal's structure and ground state.", "r²SCAN can give a metal moments that are too large, or that the real one lacks, and can choose the wrong order."], "structure": {"cell": {"a": 4.007, "b": 7.686, "c": 12.022}, "sites": [["Ti", "4g", 0, 0.2528, 0], ["Ti", "8l", 0, 0.2489, 0.3339], ["Pd", "2b", 0, 0.5, 0.5], ["Pd", "4i", 0, 0, 0.1659], ["Pd", "4j", 0.5, 0, 0.3318], ["Pt", "2c", 0.5, 0.5, 0]], "relaxed_in": "r²SCAN", "starting_structure": "a calculated one from the Alexandria database"}, "values": {"mean_charges_e": {"Ti": 1.29, "Pd": -1.21, "Pt": -1.71}, "charges_of_unlike_sites_e": {"Pd1": -1.2, "Pd2": -1.25, "Pd3": -1.16}, "mean_basin_volumes_Å3": {"Ti": 10.6, "Pd": 19.8, "Pt": 22.5}}, "ground_state": {"method": "r²SCAN", "program": "our DFT code", "energy_above_hull_meV_per_atom": 26, "magnetic_order": "antiferromagnetic"}, "run_times": {"this_property": ["Our DFT code, r²SCAN single point with Bader charges (24 atoms, 288 k-points, spin-polarised): 77 s on 16 vCPUs (AMD EPYC)."]}}